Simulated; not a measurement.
{"formula": "BaMnBiF", "space_group": "P4/nmm", "property": "band gap", "method": {"name": "HSE06, without phonons or spin–orbit coupling", "program": "dft", "known_error": "In our tests on 44 magnetic insulators of 3d metals, HSE06 missed the measured gap, mostly an edge of absorption, by 0.7 eV on average, and was usually too wide."}, "notes": ["HSE06 with spin–orbit coupling isn't set up here for magnets.", "Spin–orbit coupling, which is left out, may change this gap.", "The remaining notes are on the crystal's structure and ground state.", "r²SCAN+rVV10 can choose the wrong magnetic order, or give one to a crystal that really has none."], "structure": {"origin_choice": 2, "cell": {"a": 4.528, "c": 9.777}, "sites": [["Ba", "2c", 0.25, 0.25, 0.358], ["Mn", "2a", 0.75, 0.25, 0], ["Bi", "2c", 0.25, 0.25, 0.8259], ["F", "2b", 0.75, 0.25, 0.5]], "relaxed_in": "r²SCAN+rVV10", "starting_structure": "a calculated one from the Open Quantum Materials Database"}, "values": {"band_gap_eV": 1.42, "gap_type": "direct", "valence_top_at": "Γ", "conduction_bottom_at": "Γ", "least_direct_gap_eV": 1.42, "band_gap_with_spin_orbit_eV": null}, "ground_state": {"method": "r²SCAN+rVV10", "program": "dft", "energy_above_hull_meV_per_atom": 0, "band_gap_eV": 1.03, "band_gap_with_spin_orbit_eV": 0.74, "magnetic_order": "antiferromagnetic"}, "run_times": {"this_property": ["HSE06 single point with band energies (8 atoms, 75 k-points, bands at 1 k-point, spin-polarised): 88 s on 16 vCPUs (AMD EPYC).", "PBEsol+U single point (8 atoms, 16 k-points, spin-polarised): 8 s on 4 vCPUs (AMD EPYC).", "HSE06 single point (8 atoms, 75 k-points, spin-polarised): 73 s on 16 vCPUs (AMD EPYC).", "Together these used 43 vCPU-minutes."]}}